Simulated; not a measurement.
{"subject": "Segregation of Mg in place of Ru to the Σ3 (111)[1-10] symmetric tilt boundary of RuAl (CsCl type)", "series": ["Guests in place of Ru at the Σ3 (111)[1-10] symmetric tilt boundary of RuAl (CsCl type), in which the guest changes", "Mg in place of Ru at the grain boundaries of RuAl (CsCl type), in which the boundary changes"], "method": "Plane-wave PAW r²SCAN, at a cutoff of 450 eV, with no spin–orbit coupling, zero-point energy or entropy. The periodic cell has 112 sites and one guest for every 0.62 nm² of the boundary, 8.4 Å from its images. Its size is fixed, and its second boundary, whose atoms are held, is 12.5 Å away. The learned potential PET-MAD proposed forms at the boundary from 24 starts. r²SCAN relaxed 2 of those forms, mostly the likeliest to be lowest. The perfect crystal, in a cell of 128 sites, was searched likewise. Throughout, the perfect crystal included, the guest replaces one Ru atom. It may prefer another sort of site, which isn't compared here. A guest beside a vacancy wasn't tried, and a large one may lie lower there. Relaxations ran to 0.015 eV/Å, looser than the program's default, on 6 k-points with a Gaussian smearing of 0.25 eV. Each energy is a single point on 39 k-points, at a smearing of 0.15 eV, with a search for lower electronic states, extrapolated to no smearing. In those the program solves a few k-points and interpolates to the rest, which isn't its default, and the search's trials take a coarser mesh. The other cells' meshes are about as dense. The other methods are such single points on r²SCAN's lowest structures, scaled to their own volume of RuAl: PBEsol (360 eV, lengths × 0.9975) and RPBE (360 eV, lengths × 1.0131). Neighbours are an element's atoms up to 1.25 times as far as its nearest. A segregation energy is a form's energy less that of the guest's lowest form in the perfect crystal, so a negative one means that the boundary binds it. Whether the guest would dissolve or precipitate isn't tested.", "known_errors": "In our tests on 6 cases in conducting compounds, twice the area moved the lowest segregation energy by 0.03 eV on average (3% of the mean size, and at most 0.05 eV), and the change in the work of separation by 0.02 eV on average (2% of the mean size, and at most 0.03 eV). Harder searches on other potentials found a form over 0.05 eV lower, in the bulk or at the boundary, in 1 of 20 random cases, and on the faces in 1 of 20. The wider cells were of NiAl, RuAl and TiN, the searches were in those, ZrN and TaN, and neither had a silicide or an antisite.", "lab_check": "Too few measurements could be compared to pass or fail our segregation energies in conducting compounds. Against the only one, a loosely measured free energy in NiAl, r²SCAN bound the guest too strongly, by 438% of the measured size.", "clean_boundary": {"method": "r²SCAN", "crystal": "CsCl type", "sigma": 3, "disorientation_deg": 60.0, "energy_J_m2": 1.557, "excess_volume_A": 0.43, "work_of_separation_J_m2": 4.41, "roomiest_hole_radius_A": 2.08, "roomiest_hole_radius_in_the_bulk_A": 1.67, "repeat_in_coincidence_cells": 1, "found_by": "A search of 1,140 trials on interatomic potentials, ranked by the learned PET-MAD, varied the grains' slide, the boundary's number of atoms and its repeat, at the crystal's composition. r²SCAN relaxed the lowest candidates, and this is the lowest of those that ended soundly, or the simplest that ties with it."}, "in_the_perfect_crystal": [{"form": "in place of Ru", "r²SCAN": {"site_without_the_guest": {"neighbours": "8 Al at a mean 2.58 Å and 6 Ru at a mean 2.98 Å", "Voronoi_volume_A3": 13.3}, "guest_to_neighbours_A": {"Al": [2.74, 2.74, 2.74, 2.74, 2.74, 2.74, 2.74, 2.74], "Ru": [2.91, 2.91, 2.91, 2.91, 2.91, 2.91]}, "guest_Voronoi_volume_A3": 14.7, "largest_move_of_the_host_A": 0.16, "guest_Bader_charge_e": 1.57}}], "at_the_boundary": [{"form": "in place of Ru, 2.6 Å from the plane", "such_places_per_nm2": 12.98, "r²SCAN": {"site_without_the_guest": {"neighbours": "8 Al at a mean 2.62 Å and 6 Ru at a mean 2.96 Å", "Voronoi_volume_A3": 13.5}, "guest_to_neighbours_A": {"Al": [2.69, 2.69, 2.69, 2.77, 2.77, 2.77, 2.8, 2.82], "Ru": [2.84, 2.85, 2.85, 2.91, 2.91, 2.92]}, "guest_Voronoi_volume_A3": 14.6, "largest_move_of_the_host_A": 0.18, "guest_Bader_charge_e": 1.58, "segregation_energy_eV": -0.09}}, {"form": "in place of Ru, 1.2 Å from the plane", "such_places_per_nm2": 12.98, "r²SCAN": {"site_without_the_guest": {"neighbours": "4 Ru at a mean 2.70 Å and 7 Al at a mean 2.63 Å", "Voronoi_volume_A3": 13.6}, "guest_to_neighbours_A": {"Ru": [2.46, 2.77, 2.77, 2.77], "Al": [2.62, 2.68, 2.68, 2.68, 2.74, 2.74, 2.74]}, "guest_Voronoi_volume_A3": 14.5, "largest_move_of_the_host_A": 0.13, "guest_Bader_charge_e": 1.54, "segregation_energy_eV": 0.14}}], "lowest_form": {"segregation_energy_eV": {"r²SCAN": -0.09, "PBEsol": -0.18, "RPBE": -0.12}, "agreement": "The methods agree on the sign. In r²SCAN, PBEsol and RPBE the boundary binds the guest. They span 0.09 eV, or 50% of the largest."}, "cohesion": {"method": "The cell is parted at a weak cut, though not the weakest, by 13 Å of vacuum, with a dipole correction, and relaxed. The change in the work of separation is the guest's energy on the faces less that in its lowest form at the boundary (Rice and Wang's measure), so a positive one strengthens it and a negative one embrittles it. This is ideal brittle parting, with no plasticity, and it matters only as far as the guest gathers there. r²SCAN relaxed 2 of the potential's forms on the faces.", "lab_check": "Too few measurements could be compared to pass or fail our changes to cohesion in conducting compounds. r²SCAN had the right sign for 0 of 2 guests that mechanical tests find to strengthen NiAl's boundaries, or for 2 of 2 with the guest left where the cut finds it. No other compound was checked.", "doubts": ["Some of these results are doubtful; see the notes after them."], "with_the_guest_in_its_lowest_form_on_or_just_under_either_face": {"form": "in place of Ru, 0.4 Å beyond the outermost plane of a face that ends in Ru", "r²SCAN": {"site_without_the_guest": {"neighbours": "4 Al at a mean 2.52 Å and 3 Ru at a mean 2.81 Å"}, "guest_off_that_site_A": 0.38, "guest_to_neighbours_A": {"Al": [2.77, 2.77, 2.77, 2.84], "Ru": [3.01, 3.01, 3.01]}, "largest_move_of_the_host_A": 0.16, "guest_Bader_charge_e": 1.43, "change_in_work_function_eV": -0.43, "segregation_energy_eV": -2.5}, "change_in_work_of_separation_eV_per_guest": {"r²SCAN": -2.41, "PBEsol": -2.87, "RPBE": -2.35}, "at_this_coverage": {"r²SCAN": {"J_m2": -0.63, "percent_of_the_clean_work": -14.2}}, "agreement": "The methods agree on the sign. In r²SCAN, PBEsol and RPBE it lowers the work of this parting, which may not be the easiest. They span 0.52 eV, or 18% of the largest."}, "with_the_guest_left_where_that_cut_finds_it": "That cut misses the guest, which stays 1.3 Å under a face.", "notes_on_the_results": {"doubts": ["In r²SCAN, PBEsol and RPBE, on the faces, the cell without the guest is magnetic, and the guest can change its moments.", "So its faces are metastable, and the value of a guest that disturbs them is unsure by up to about 0.8 eV."]}}, "structure": {"about": "The lowest form at the boundary, relaxed in r²SCAN, in Å, from the guest outwards. The boundary is normal to z.", "cell": [[8.437, 0.0, 0.0], [4.219, 7.307, 0.0], [0.0, 0.0, 24.968]], "atoms": "Mg 0.00 0.00 0.00; Al 0.00 2.54 0.89; Al -2.20 -1.27 0.89; Al 2.20 -1.27 0.89; Al 0.00 -2.56 -1.03; Al 2.22 1.28 -1.03; Al -2.22 1.28 -1.03; Al 0.00 0.00 -2.80; Al 0.00 0.00 2.82; Ru -2.06 1.19 1.56; Ru 0.00 -2.38 1.56; Ru 2.06 1.19 1.56; Ru 2.06 -1.19 -1.69; Ru -2.06 -1.19 -1.69; Ru 0.00 2.38 -1.69; Ru 2.12 3.65 0.08; Ru 4.22 0.02 0.08; Ru 0.00 -2.44 -3.51; Ru 2.11 1.22 -3.51; Ru -2.11 1.22 -3.51; Ru -2.13 1.23 3.90; Ru 2.13 1.23 3.91; Ru 0.00 -2.45 3.91; Al 4.22 2.44 0.76; Al -4.22 -2.43 -0.95; Al -4.22 -0.03 -2.62; Al -2.13 -3.64 -2.62; Al 0.00 2.43 -4.37; Al 2.11 -1.22 -4.37; Al -2.11 -1.22 -4.38; Al 4.22 0.02 2.71; Al 2.12 3.65 2.71; Ru -4.22 -2.44 1.70; Ru 4.22 2.44 -1.83; Al 0.00 2.40 4.72; Al 2.08 -1.20 4.72; Al -2.08 -1.20 4.72; Ru 0.00 0.00 -5.30; Ru 0.00 0.00 5.43; Ru -4.22 -2.44 -3.48; Ru -4.22 -2.44 4.01; Al 2.12 1.22 -6.00; Al -2.12 1.22 -6.00; Al 0.00 -2.44 -6.00; Al 4.22 2.43 -4.42; Ru -4.22 -0.01 -5.25; Ru -2.12 -3.65 -5.25; Al 4.22 2.44 4.71; Ru -2.13 -3.64 5.36; Ru -4.22 -0.02 5.36; Al 2.11 1.22 6.49; Al 0.00 -2.44 6.49; Al -2.11 1.22 6.49; Ru 6.32 3.65 0.08; Ru 0.00 2.44 -7.14; Ru 2.11 -1.22 -7.14; Ru -2.11 -1.22 -7.14; Ru -2.11 -1.22 7.25; Ru 0.00 2.44 7.25; Ru 2.11 -1.22 7.25; Al -4.22 -2.44 -5.98; Al -6.31 -3.64 -2.62; Al 6.32 3.65 2.71; Al 0.00 0.00 -7.79; Al 0.00 0.00 8.12; Al -4.22 -2.43 6.55; Ru 4.22 2.43 -7.13; Ru 4.22 2.44 7.23; Al 2.11 3.65 -7.79; Al 4.22 0.00 -7.79; Ru 2.11 1.22 -8.58; Ru -2.11 1.22 -8.58; Ru 0.00 -2.44 -8.58; Ru -6.32 -3.65 -5.25; Ru -6.31 -3.64 5.36; Al 4.22 0.00 8.11; Al 2.11 3.65 8.11; Ru 2.11 1.22 8.99; Ru 0.00 -2.44 8.99; Ru -2.11 1.22 8.99; Ru -4.22 -2.44 -8.58; Al 0.00 2.43 -9.74; Al 2.11 -1.22 -9.74; Al -2.11 -1.22 -9.74; Al 0.00 2.43 9.88; Al 2.11 -1.22 9.88; Al -2.11 -1.22 9.88; Ru -4.22 -2.44 9.01; Al 6.33 3.65 -7.79; Ru 0.00 0.00 10.74; Al 4.22 2.43 -9.74; Al 6.33 3.65 8.11; Al 4.22 2.43 9.87; Ru 2.11 1.22 -10.90; Ru -2.11 1.22 -10.90; Ru 0.00 -2.44 -10.90; Ru 2.11 3.65 10.74; Ru -2.11 3.65 10.74; Ru -4.22 0.00 10.74; Al 0.00 0.00 -11.70; Al 2.11 1.22 11.48; Al -2.11 1.22 11.48; Al 0.00 -2.44 11.48; Ru -4.22 -2.44 -10.90; Al 2.11 3.65 -11.70; Al 4.22 0.00 -11.70; Al -4.22 -2.44 11.49; Ru 0.00 2.43 -12.36; Ru 2.11 -1.22 -12.36; Ru -2.11 -1.22 -12.36; Ru 4.22 2.43 -12.36; Al 6.33 3.65 -11.70"}, "run_times": ["relaxations with the learned potential PET-MAD, which propose the guest's sites, 3 runs (112 to 128 atoms): 35 to 86 s each on 16 vCPUs (AMD EPYC, Intel Xeon).", "r²SCAN relaxation, 10 runs (112 to 128 atoms): 88 to 1,133 s each on 8 vCPUs (AMD EPYC, AMD EPYC 9755, Intel Xeon).", "r²SCAN single point, with a search for lower electronic states, in the DFT code, 3 runs (112 to 128 atoms): 162 to 1,889 s each on 16 vCPUs (AMD EPYC, Intel Xeon).", "r²SCAN single point, with a search for lower electronic states, in the DFT code, 2 runs (112 to 128 atoms): 30 to 79 s each on one H200.", "PBEsol stresses of the perfect crystal, for its lattice, in the DFT code (2 atoms): 5 s on 16 vCPUs (AMD EPYC).", "PBEsol single point, with a search for lower electronic states, in the DFT code, 3 runs (112 to 128 atoms): 16 to 33 s each on one H200.", "RPBE stresses of the perfect crystal, for its lattice, in the DFT code (2 atoms): 5 s on 16 vCPUs (AMD EPYC).", "RPBE single point, with a search for lower electronic states, in the DFT code, 2 runs (112 to 128 atoms): 16 to 56 s each on one H200.", "RPBE single point, with a search for lower electronic states, in the DFT code, 3 runs (112 to 128 atoms): 21 to 42 s each on one H100.", "r²SCAN single point, with a search for lower electronic states, in the DFT code, 3 runs (112 atoms): 562 to 793 s each on 8 vCPUs (AMD EPYC).", "PBEsol single point, with a search for lower electronic states, in the DFT code, 2 runs (112 atoms): 312 to 706 s each on 8 vCPUs (AMD EPYC, Intel Xeon).", "RPBE single point, with a search for lower electronic states, in the DFT code, 2 runs (112 atoms): 331 to 357 s each on 8 vCPUs (AMD EPYC, AMD EPYC 9755).", "PBEsol single point, with a search for lower electronic states, in the DFT code, 2 runs (112 atoms): 33 to 36 s each on one H100."]}